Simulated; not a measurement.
{"formula": "Rb2LiCaCl5", "space_group": "Cmc2_1", "property": "refractive index and optical absorption", "method": {"name": "r²SCAN+rVV10 by independent particles, moved to HSE06's gap, without excitons, local fields, phonons or spin–orbit coupling", "program": "dft", "known_error": "In our tests on 54 crystals with direct gaps over 1.2 eV, it missed the refractive index measured below the gap by 3% on average, while Abbe numbers were about a quarter too high, and absorption near the edge was often only half the measured."}, "notes": ["The onsets rest on HSE06's gap, which is too narrow in such halides, and leave out excitons, which lower a real edge and so take back part of that error. In our tests on five, that gap lay from 1.5 eV under the measured edge of absorption to 0.3 above it.", "Coordinates of k are in the reciprocal axes of the conventional cell.", "The remaining notes are on the crystal's structure and ground state.", "The gap of a halide in r²SCAN+rVV10 is typically 25 to 35% too narrow, by our tests."], "values": {"refractive_index_at_long_wavelengths": 1.61, "electronic_permittivity": 2.59, "refractive_index_at_589_nm": 1.63, "refractive_index_at_589_nm_by_polarisation": {"along a": 1.63, "along b": 1.63, "along c": 1.62}, "birefringence_at_long_wavelengths": 0.013, "birefringence_at_589_nm": 0.014, "abbe_number": 51, "onset_of_direct_absorption_at_1_per_μm_eV": 6.8, "onset_above_band_gap_eV": 0.24, "onset_of_direct_absorption_at_10_per_μm_eV": 7.57, "direct_absorption_at_589_nm_per_μm": 0, "efficiency_of_an_ideal_solar_cell_0.5_μm_thick_by_direct_absorption_percent": 0.0}, "structure": {"cell": {"a": 4.177, "b": 18.342, "c": 13.104}, "sites": [["Rb", "4a", 0, 0.1065, 0], ["Rb", "4a", 0, 0.1286, 0.3689], ["Li", "4a", 0, 0.4481, 0.2405], ["Ca", "4a", 0, 0.2049, 0.6654], ["Cl", "4a", 0, 0.0559, 0.652], ["Cl", "4a", 0, 0.288, 0.0281], ["Cl", "4a", 0, 0.3138, 0.3031], ["Cl", "4a", 0, 0.3494, 0.6811], ["Cl", "4a", 0, 0.5011, 0.3966]], "relaxed_in": "r²SCAN+rVV10", "starting_structure": "a calculated one from the Alexandria database"}, "ground_state": {"method": "r²SCAN+rVV10", "program": "dft", "energy_above_hull_meV_per_atom": 16, "magnetic_order": "none"}, "notes_on_the_results": {"notes": ["Every transition is moved up by 0.88 eV, which makes the least direct gap 6.56 eV, as in HSE06. That is also its band gap.", "The transition across r²SCAN+rVV10's least direct gap, at the zone-boundary point k = (0, 1, 0), is weak: its Kane energy 2|p|²/m is 0.02 eV, as a mean over polarisations (0.06 along a, 0.00 along b and 0.00 along c). The first transition at that point whose mean Kane energy is 1 eV or more lies 0.98 eV higher.", "Some polarisation reaches 1 per μm at 6.68 eV, and at 6.82 eV all of them do, a spread of 0.14 eV. By axis, it is first reached at 6.68 eV along a, 6.81 eV along b and 6.82 eV along c. In between, the strongest absorption falls back to 1.7 per μm, at 6.82 eV.", "Up to 14 eV, the mean ε₂, smoothed by 0.1 eV, has peaks of 3.0 at 8.4 eV and 4.1 at 9.9 eV."]}, "run_times": {"this_property": ["HSE06 single point with band energies (18 atoms, 10 k-points, bands at 4 k-points): 25 s on 16 vCPUs (Intel Xeon).", "r²SCAN+rVV10 single point with independent-particle optics (18 atoms, 40 k-points, 20-point k-mesh for the optics, 173 bands, k·p interpolation between the k-points): 66 s on 4 vCPUs (AMD EPYC).", "r²SCAN+rVV10 single point with independent-particle optics (18 atoms, 40 k-points, 1 k-point for the optics, 66 empty bands): 38 s on 4 vCPUs (AMD EPYC).", "Together these used 14 vCPU-minutes."]}}